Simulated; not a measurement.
{"material": "amorphous SiO₂/largely crystalline HfO₂ with an oxide layer of 50% Ba and 50% Mg", "family": "dipole layers between amorphous silica and largely crystalline hafnia", "design": {"dopant": "Ba", "codopant": "Mg", "share": 50}, "added_cations_1e14_per_cm2": {"Ba": 3.63, "Mg": 3.63}, "method": "Learned potentials made this structure. NEP89 quenched the two films, and PET-MAD relaxed them, and then, with every mass set to 25 u, melted the middle of the stack at 5000 K, held it at 3200 K for 4.5 ps, cooled it to 1400 K in 9 ps and then to 100 K, and relaxed it. r²SCAN at 500 eV (PAW, Γ point, dipole correction) then relaxed it for up to 12 steps, towards 0.12 eV/Å. Atoms tagged 0 stayed where the potentials put them, and those tagged 2 moved as one body. The undoped stacks' and crystalline oxides' values were calculated beforehand in the DFT code, with the same PAW files. A threshold shift is the vacuum step of a blank, which is the same stack with a layer of HfO₂, less this stack's.", "check_against_measurements": "This method missed its check: for six elements, differences between mean shifts were 0.32 V off, where 0.25 was allowed and predicting no change gives 0.44. That supports a large change's direction, and not its size. The other quantities are unchecked. No measured shift was compared for Ba.", "limits": "There is no silicon channel, gate metal or fixed charge, and the layer was put at the interface by hand. The potentials have no explicit long-range electrostatics. PET-MAD's energies favour large dipoles more than r²SCAN's do, so it probably exaggerates differences between layers. The slab's free faces can set its gap. The melt's height is fixed by an assumed volume for each oxide, which the added thickness mostly repeats.", "note": "This is one small glass. Its step scatters from glass to glass by 0.6 to 1.2 V, depending on the layer, so only the mean of many is a prediction. A state's shares are as the DFT code divides it among the atoms, and another division would give other shares.", "zero_of_the_shifts": "The blank only adds HfO₂ to HfO₂, which should shift nothing, yet its vacuum step lies 0.26 ± 0.05 V from that of the stack with no layer, for an unknown cause. So the zero of these shifts is unsure by about that much, and those from the blank were mostly more negative than the measured ones.", "threshold_shift_of_all_cells_V": {"mean": -0.983, "standard_error": 0.074, "cells": 128, "mean_from_the_stack_with_no_layer": -0.718}, "r2SCAN": {"vacuum_step_hafnia_less_silica_eV": -0.806, "slab_gap_eV": 4.069, "highest_filled_state_shares": {"Si": 0.04, "O": 0.95, "Hf": 0.0, "Mg": 0.0, "Ba": 0.01}, "lowest_empty_state_shares": {"Si": 0.0, "O": 0.4, "Hf": 0.6, "Mg": 0.0, "Ba": 0.0}, "threshold_shift_V": -0.613, "largest_force_left_eV_per_angstrom": 0.549, "dopants": {"Ba": {"effective_coordination_number": 4.81, "oxygen_bond_angstrom": 2.671, "share_of_its_oxygens_on_Si": 0.71, "share_of_its_oxygens_on_Hf": 0.52}, "Mg": {"effective_coordination_number": 4.66, "oxygen_bond_angstrom": 2.07, "share_of_its_oxygens_on_Si": 0.18, "share_of_its_oxygens_on_Hf": 0.88}}, "Si_O_Si_bridges": 39, "oxygens_on_one_Si": 17, "O_O_bonds": 0}, "structure_from_the_learned_potentials": {"cell_angstrom": [10.5, 10.5, 29.0], "elements": "Si O O Si Si Si Si O O Si Si O Si O O O O O O Si O O Si O O O O Si O Si O Si O O O O O O Si O O O Si O Si O Si Si O Si O Si Si O O Si O O O O O O O Si O Si O O O O O O O O O Hf Hf Hf O O O Hf O Hf O Hf O Hf Hf Hf O O O Hf O O Hf Hf O O Hf Hf O O O Hf O O Hf O O Hf O O O O O Hf Hf O O Hf O O Hf O O Hf Hf O O O O O O O O O O O Hf O O O O Mg O Mg Ba O O Mg O O Ba O Ba O Mg Ba", "tags": "0001100000110101011101100110010111110111010011111000110111100100101010101212122222122221221121121121212111221112112121221122122221112112112111221111111111111111", "positions_angstrom": [[0.76, 0.581, 5.974], [4.452, 4.374, 8.14], [8.65, 3.185, 6.863], [4.501, 4.396, 12.422], [9.062, 4.17, 10.617], [4.683, 7.5, 6.674], [5.706, 1.906, 6.067], [0.191, 9.733, 6.681], [2.17, 0.05, 5.322], [8.631, 1.666, 6.274], [6.94, 6.287, 10.619], [2.519, 8.154, 14.419], [9.533, 9.768, 7.824], [9.941, 9.702, 13.833], [4.379, 6.017, 6.061], [10.227, 1.534, 12.495], [1.183, 1.844, 6.9], [1.765, 2.454, 11.253], [6.483, 1.415, 12.521], [7.154, 2.839, 12.545], [5.341, 3.475, 5.802], [5.657, 10.245, 9.46], [6.128, 5.139, 19.09], [3.704, 10.429, 7.577], [3.813, 7.754, 8.03], [4.051, 8.095, 10.7], [1.699, 8.384, 9.528], [9.352, 4.511, 7.467], [2.787, 3.875, 6.163], [9.013, 6.368, 16.645], [4.206, 8.718, 5.683], [2.709, 2.7, 10.01], [10.074, 9.86, 9.363], [0.982, 3.571, 13.772], [0.977, 9.857, 11.613], [3.793, 3.661, 13.566], [7.197, 1.58, 5.524], [6.446, 7.278, 11.801], [4.222, 5.027, 9.562], [7.956, 3.156, 13.936], [8.646, 0.603, 7.517], [3.82, 3.893, 10.727], [1.56, 3.396, 7.111], [2.054, 3.38, 8.656], [3.103, 7.644, 9.46], [5.646, 5.494, 10.082], [0.411, 8.883, 10.43], [0.48, 0.151, 12.978], [10.088, 7.731, 11.118], [7.62, 7.162, 7.822], [9.89, 1.242, 5.281], [4.726, 0.668, 8.607], [4.808, 7.556, 12.014], [10.373, 4.125, 11.53], [8.622, 8.436, 7.819], [0.614, 2.927, 12.388], [7.277, 7.198, 9.37], [3.693, 1.529, 9.592], [6.096, 4.139, 12.342], [9.582, 4.357, 9.063], [0.354, 4.46, 6.832], [6.79, 3.8, 18.377], [4.675, 0.869, 5.347], [4.265, 4.461, 6.516], [8.084, 2.954, 11.106], [3.661, 10.243, 5.952], [2.974, 6.026, 9.646], [8.454, 5.859, 7.238], [5.008, 8.267, 16.376], [5.608, 1.663, 7.684], [8.226, 5.485, 11.066], [6.298, 7.531, 6.935], [7.778, 6.876, 17.637], [6.554, 1.545, 23.717], [10.193, 6.449, 17.822], [5.116, 1.544, 22.191], [9.514, 9.712, 15.867], [10.371, 5.039, 22.187], [6.228, 10.293, 21.904], [8.999, 5.038, 23.655], [3.702, 6.799, 21.712], [10.366, 1.543, 22.188], [9.507, 2.984, 17.905], [5.113, 8.545, 22.197], [3.7, 10.297, 21.708], [7.701, 10.292, 23.289], [8.96, 3.284, 21.704], [3.416, 7.0, 19.478], [7.704, 6.791, 23.289], [7.704, 3.288, 23.287], [1.848, 0.509, 13.717], [9.64, 1.241, 15.742], [3.743, 8.549, 23.669], [8.915, 6.874, 19.551], [4.274, 2.965, 17.878], [8.954, 6.794, 21.704], [3.547, 10.318, 19.553], [8.58, 3.357, 19.588], [1.302, 8.544, 23.716], [7.477, 9.41, 16.5], [2.451, 6.794, 23.293], [6.164, 8.39, 18.024], [6.237, 3.292, 21.896], [10.04, 1.588, 20.086], [2.416, 5.218, 19.522], [3.245, 3.305, 19.54], [0.988, 3.291, 21.896], [6.56, 5.04, 23.717], [2.873, 8.868, 16.166], [3.924, 10.486, 15.384], [9.139, 7.419, 15.42], [2.453, 3.291, 23.29], [9.981, 4.985, 20.004], [0.762, 8.973, 16.393], [0.98, 6.793, 21.903], [7.485, 5.406, 19.953], [0.978, 10.294, 21.902], [8.715, 10.308, 19.658], [2.449, 10.295, 23.293], [8.995, 8.543, 23.659], [2.367, 8.669, 19.946], [8.448, 2.791, 15.854], [3.744, 1.544, 23.665], [3.709, 3.29, 21.708], [5.871, 1.868, 18.263], [6.229, 6.794, 21.905], [1.307, 5.041, 23.716], [10.365, 8.544, 22.189], [5.12, 5.041, 22.192], [1.648, 3.202, 18.022], [4.259, 6.046, 12.43], [10.117, 8.484, 20.008], [8.95, 10.294, 21.702], [5.389, 6.42, 18.392], [4.804, 1.573, 20.062], [6.555, 8.543, 23.719], [4.904, 8.562, 19.829], [7.548, 1.479, 19.46], [1.302, 1.547, 23.718], [7.624, 8.629, 19.509], [0.78, 1.471, 18.463], [2.233, 1.518, 19.904], [3.748, 5.042, 23.661], [8.994, 1.538, 23.662], [8.718, 4.895, 16.068], [5.78, 10.425, 15.978], [2.234, 10.474, 17.931], [0.985, 8.73, 18.415], [7.481, 10.248, 11.02], [9.905, 10.352, 18.08], [5.261, 10.401, 18.038], [3.365, 9.805, 13.602], [4.894, 8.669, 13.133], [6.768, 1.785, 16.4], [6.451, 7.004, 14.747], [4.917, 4.722, 20.083], [2.671, 2.415, 15.34], [2.66, 7.503, 17.705], [0.771, 4.892, 18.487], [0.46, 6.865, 13.4]]}, "structure_after_r2SCAN": {"cell_angstrom": [10.5, 10.5, 29.0], "elements": "Si O O Si Si Si Si O O Si Si O Si O O O O O O Si O O Si O O O O Si O Si O Si O O O O O O Si O O O Si O Si O Si Si O Si O Si Si O O Si O O O O O O O Si O Si O O O O O O O O O Hf Hf Hf O O O Hf O Hf O Hf O Hf Hf Hf O O O Hf O O Hf Hf O O Hf Hf O O O Hf O O Hf O O Hf O O O O O Hf Hf O O Hf O O Hf O O Hf Hf O O O O O O O O O O O Hf O O O O Mg O Mg Ba O O Mg O O Ba O Ba O Mg Ba", "tags": "0001100000110101011101100110010111110111010011111000110111100100101010101212122222122221221121121121212111221112112121221122122221112112112111221111111111111111", "positions_angstrom": [[0.76, 0.581, 5.974], [4.452, 4.374, 8.14], [8.65, 3.185, 6.863], [4.434, 4.333, 12.323], [8.94, 4.079, 10.534], [4.683, 7.5, 6.674], [5.706, 1.906, 6.067], [0.191, 9.733, 6.681], [2.17, 0.05, 5.322], [8.631, 1.666, 6.274], [6.9, 6.262, 10.62], [2.27, 7.807, 13.851], [9.533, 9.768, 7.824], [9.457, 9.498, 13.442], [4.379, 6.017, 6.061], [10.048, 1.318, 12.21], [1.183, 1.844, 6.9], [1.697, 2.323, 11.197], [6.241, 1.222, 12.095], [6.995, 2.585, 12.198], [5.341, 3.475, 5.802], [5.612, 10.154, 9.393], [5.626, 4.552, 18.606], [3.704, 10.429, 7.577], [3.813, 7.754, 8.03], [3.981, 8.049, 10.77], [1.701, 8.358, 9.432], [9.352, 4.511, 7.467], [2.787, 3.875, 6.163], [8.515, 5.937, 16.128], [4.206, 8.718, 5.683], [2.663, 2.65, 9.99], [10.09, 9.854, 9.34], [0.802, 3.3, 13.664], [0.923, 9.62, 11.572], [3.743, 3.739, 13.586], [7.197, 1.58, 5.524], [6.431, 7.3, 11.752], [4.182, 5.017, 9.552], [7.904, 2.71, 13.528], [8.646, 0.603, 7.517], [3.719, 3.882, 10.721], [1.56, 3.396, 7.111], [2.054, 3.38, 8.656], [3.109, 7.636, 9.46], [5.608, 5.449, 10.096], [0.375, 8.753, 10.303], [0.156, -0.088, 12.818], [9.997, 7.564, 10.818], [7.62, 7.162, 7.822], [9.89, 1.242, 5.281], [4.726, 0.668, 8.607], [4.823, 7.541, 12.077], [10.226, 3.953, 11.474], [8.622, 8.436, 7.819], [0.441, 2.706, 12.26], [7.254, 7.139, 9.355], [3.693, 1.523, 9.592], [5.978, 3.919, 12.229], [9.582, 4.357, 9.063], [0.354, 4.46, 6.832], [6.276, 3.238, 17.858], [4.675, 0.869, 5.347], [4.265, 4.461, 6.516], [7.914, 2.854, 10.795], [3.661, 10.243, 5.952], [2.944, 6.019, 9.635], [8.454, 5.859, 7.238], [4.645, 7.674, 15.813], [5.608, 1.663, 7.684], [8.143, 5.397, 11.085], [6.298, 7.531, 6.935], [7.295, 6.4, 17.148], [6.016, 0.987, 23.161], [9.711, 5.941, 17.296], [4.577, 0.986, 21.635], [9.088, 9.215, 15.477], [9.833, 4.482, 21.631], [5.69, 9.735, 21.348], [8.46, 4.48, 23.099], [3.164, 6.242, 21.156], [9.828, 0.986, 21.632], [9.075, 2.674, 17.418], [4.575, 7.988, 21.641], [3.162, 9.739, 21.152], [7.163, 9.735, 22.733], [8.422, 2.726, 21.148], [2.898, 6.417, 18.932], [7.166, 6.234, 22.733], [7.166, 2.731, 22.731], [1.427, 0.194, 13.72], [9.436, 0.799, 15.554], [3.204, 7.991, 23.113], [8.412, 6.327, 19.028], [3.864, 2.461, 17.338], [8.416, 6.236, 21.148], [3.038, 9.744, 19.012], [8.054, 2.823, 19.072], [0.764, 7.986, 23.16], [7.071, 9.042, 16.209], [1.913, 6.236, 22.737], [5.689, 7.917, 17.513], [5.699, 2.734, 21.34], [9.529, 1.037, 19.494], [1.891, 4.636, 18.919], [2.755, 2.715, 18.981], [0.449, 2.734, 21.34], [6.021, 4.482, 23.161], [2.492, 8.438, 15.674], [3.549, 10.063, 15.023], [8.685, 7.038, 14.973], [1.915, 2.734, 22.734], [9.467, 4.443, 19.488], [0.351, 8.382, 15.788], [0.442, 6.236, 21.347], [6.972, 4.842, 19.455], [0.44, 9.737, 21.346], [8.219, 9.736, 19.102], [1.911, 9.737, 22.737], [8.456, 7.986, 23.103], [1.837, 8.076, 19.374], [8.148, 2.296, 15.469], [3.206, 0.986, 23.109], [3.171, 2.732, 21.152], [5.404, 1.207, 17.606], [5.691, 6.237, 21.349], [0.769, 4.483, 23.16], [9.827, 7.987, 21.633], [4.582, 4.483, 21.636], [1.195, 2.599, 17.454], [4.339, 5.991, 12.448], [9.607, 7.911, 19.479], [8.412, 9.737, 21.146], [4.925, 5.802, 17.825], [4.304, 1.043, 19.484], [6.016, 7.985, 23.163], [4.386, 7.96, 19.315], [7.065, 0.906, 18.81], [0.763, 0.989, 23.162], [7.106, 8.084, 19.048], [0.299, 0.873, 17.868], [1.723, 0.931, 19.328], [3.209, 4.485, 23.105], [8.456, 0.981, 23.106], [8.15, 4.469, 15.593], [5.431, 9.517, 15.018], [1.766, 9.9, 17.359], [0.506, 8.087, 17.836], [7.457, 9.931, 10.94], [9.5, 9.67, 17.59], [4.705, 9.798, 17.556], [2.946, 9.531, 13.164], [4.858, 8.768, 13.08], [6.424, 1.36, 15.826], [5.344, 5.286, 15.193], [4.375, 4.194, 19.553], [2.49, 2.018, 15.075], [2.293, 6.96, 17.119], [0.18, 4.248, 17.918], [0.125, 6.536, 13.133]]}, "run_times": ["melt and quench of 2 cells with the learned potential PET-MAD, 64 runs (160 atoms): 2,010 to 4,848 s each on 4 vCPUs (AMD EPYC, Intel Xeon).", "r²SCAN relaxation, 128 runs (160 atoms): 110 to 1,041 s each on 16 vCPUs (AMD EPYC, Intel Xeon).", "HSE06 single point, 4 runs (160 atoms): 398 to 559 s each on 16 vCPUs (AMD EPYC)."]}